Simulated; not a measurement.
{"formula": "Ti4GeSi7", "space_group": "P-1", "property": "core-level shift in X-ray photoemission", "of": {"line": "Ge 3d", "reference": "germanium, in space group 227"}, "method": {"name": "r²SCAN without spin–orbit coupling, with a core electron lifted to the Fermi level on one atom in a supercell of 48 atoms, and the valence electrons relaxed (ΔSCF). Our own script subtracts the reference crystal's result", "program": "VASP 6.6.1, with our DFT code and pydefect 0.10.1 for a charged supercell's images", "known_error": "In our tests on 43 lines of metals it missed the measured shifts by 0.3 eV on average, and Pd's and Pt's in intermetallics were about 0.6 too high."}, "notes": ["The reference is counted from its valence band's top, so the shift is higher than it would be from its Fermi level, by up to its gap. The reference's hole is corrected for its periodic images, and that is subtracted with it.", "A positive shift is a higher binding energy than the reference's. The initial-state part is from the level's depth in the ground state, and the screening part is positive where the hole is screened less well than in the reference. Satellites, vibrations and surfaces are left out.", "The level's depth is from the crystal's own cell, and the screening part from two runs of the supercell with the same settings, with the hole and without. There the hole's atom is a species of its own, and the others may have softer PAW files.", "The reference was calculated at its measured structure."], "structure": {"cell": {"a": 7.152, "b": 7.91, "c": 7.931, "alpha": 89.77, "beta": 63.2, "gamma": 63.12}, "sites": [["Ti", "2i", 0.0044, 0.2903, 0.4467], ["Ti", "2i", 0.2472, 0.7085, 0.0511], ["Ti", "2i", 0.2579, 0.29, 0.9482], ["Ti", "2i", 0.4922, 0.7085, 0.553], ["Ge", "2i", 0.0746, 0.3806, 0.7202], ["Si", "2i", 0.062, 0.9993, 0.6249], ["Si", "2i", 0.175, 0.6223, 0.7817], ["Si", "2i", 0.1875, -0.0003, 0.8752], ["Si", "2i", 0.3129, 0.9994, 0.1247], ["Si", "2i", 0.3279, 0.3776, 0.2205], ["Si", "2i", 0.4295, 0.6127, 0.2782], ["Si", "2i", 0.4366, 0.0002, 0.3748]], "relaxed_in": "r²SCAN", "starting_structure": "an ordered model of a disordered alloy, made by putting other elements into a structure from the Materials Project or the Crystallography Open Database and relaxing it with the learned potential PET-OMat"}, "values": {"binding_energy_from_the_fermi_level_eV": 29.13, "binding_energy_shift_eV": -0.23, "initial_state_part_eV": 0.03, "screening_part_eV": -0.27, "counted_from": "the Fermi level", "reference_counted_from": "the valence band's top"}, "ground_state": {"method": "r²SCAN", "program": "our DFT code", "energy_above_hull_meV_per_atom": 21, "magnetic_order": "none"}, "run_times": {"this_property": ["Our DFT code, r²SCAN DFPT permittivity and Born charges with their ground state (2 atoms, 9×9×9 k-mesh, further k-points of its own for the field's response): 6 s on 4 vCPUs (AMD EPYC).", "pydefect, image-charge correction: 3 s on 4 vCPUs (AMD EPYC).", "Its runs, timed or not, include those on its reference."]}}